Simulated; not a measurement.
{"material": "amorphous SiO₂/largely crystalline HfO₂ with an oxide layer of 75% In and 25% Ti", "family": "dipole layers between amorphous silica and largely crystalline hafnia", "design": {"dopant": "In", "codopant": "Ti", "share": 25}, "added_cations_1e14_per_cm2": {"In": 5.44, "Ti": 1.81}, "method": "Learned potentials made this structure. NEP89 quenched the two films, and PET-MAD relaxed them, and then, with every mass set to 25 u, melted the middle of the stack at 5000 K, held it at 3200 K for 4.5 ps, cooled it to 1400 K in 9 ps and then to 100 K, and relaxed it. r²SCAN at 500 eV (PAW, Γ point, dipole correction) then relaxed it for up to 12 steps, towards 0.12 eV/Å. Atoms tagged 0 stayed where the potentials put them, and those tagged 2 moved as one body. The undoped stacks' and crystalline oxides' values were calculated beforehand in the DFT code, with the same PAW files. A threshold shift is the vacuum step of a blank, which is the same stack with a layer of HfO₂, less this stack's.", "check_against_measurements": "This method missed its check: for six elements, differences between mean shifts were 0.32 V off, where 0.25 was allowed and predicting no change gives 0.44. That supports a large change's direction, and not its size. The other quantities are unchecked. No measured shift was compared for In. Measured with Ti alone, in other stacks: about +0.25 V for 1 nm of its oxide (Maeng et al., Applied Physics Letters 96, 082905, 2010).", "limits": "There is no silicon channel, gate metal or fixed charge, and the layer was put at the interface by hand. The potentials have no explicit long-range electrostatics. PET-MAD's energies favour large dipoles more than r²SCAN's do, so it probably exaggerates differences between layers. The slab's free faces can set its gap. The melt's height is fixed by an assumed volume for each oxide, which the added thickness mostly repeats.", "note": "This is one small glass. Its step scatters from glass to glass by 0.6 to 1.2 V, depending on the layer, so only the mean of many is a prediction. A state's shares are as the DFT code divides it among the atoms, and another division would give other shares.", "zero_of_the_shifts": "The blank only adds HfO₂ to HfO₂, which should shift nothing, yet its vacuum step lies 0.26 ± 0.05 V from that of the stack with no layer, for an unknown cause. So the zero of these shifts is unsure by about that much, and those from the blank were mostly more negative than the measured ones. This layer's mean shift is negative from the blank and positive from the stack with no layer, so the calculation doesn't show which way it moves a threshold.", "threshold_shift_of_all_cells_V": {"mean": -0.043, "standard_error": 0.065, "cells": 127, "mean_from_the_stack_with_no_layer": 0.22}, "r2SCAN": {"vacuum_step_hafnia_less_silica_eV": -1.13, "slab_gap_eV": 2.788, "highest_filled_state_shares": {"O": 0.94, "Si": 0.0, "Hf": 0.06, "In": 0.0, "Ti": 0.0}, "lowest_empty_state_shares": {"O": 0.5, "Si": 0.03, "Hf": 0.04, "In": 0.39, "Ti": 0.04}, "threshold_shift_V": -0.514, "largest_force_left_eV_per_angstrom": 0.115, "dopants": {"In": {"effective_coordination_number": 4.29, "oxygen_bond_angstrom": 2.09, "share_of_its_oxygens_on_Si": 0.67, "share_of_its_oxygens_on_Hf": 0.24}, "Ti": {"effective_coordination_number": 4.0, "oxygen_bond_angstrom": 1.826, "share_of_its_oxygens_on_Si": 0.56, "share_of_its_oxygens_on_Hf": 0.33}}, "Si_O_Si_bridges": 38, "oxygens_on_one_Si": 20, "O_O_bonds": 0}, "structure_from_the_learned_potentials": {"cell_angstrom": [10.5, 10.5, 29.0], "elements": "O Si Si O O Si Si O O Si O O Si O O O O O Si O O O O O O O O O Si O O Si O O O Si Si O O O Si O O O Si O O Si O O Si Si Si O Si O O O O Si O O Si Si Si O Si Si O O O O O O Hf O Hf Hf O O O O Hf Hf O Hf O O O O O O Hf Hf O O Hf Hf O O Hf O O Hf Hf O O O O Hf Hf O O Hf O O Hf O O O O O Hf O O Hf O Hf O Hf O O O O Hf O O O Hf O O O O Hf In O O In O O In O In O In O O O O O O In Ti Ti O", "tags": "011101000001011010001111010101010000000011110111101000111001010111011001112211222121221112221211221122122221111211211122121212111222221211221121111111111111111111111", "positions_angstrom": [[0.079, 10.281, 7.657], [9.303, 6.393, 15.328], [3.763, 0.5, 15.159], [1.156, 3.522, 9.769], [1.404, 2.57, 7.453], [6.666, 3.098, 9.093], [5.028, 10.358, 7.021], [2.867, 2.865, 5.343], [10.083, 4.404, 7.677], [9.795, 4.608, 6.065], [2.537, 8.238, 8.425], [6.254, 4.563, 9.595], [1.362, 2.436, 5.832], [2.74, 0.611, 16.407], [3.239, 0.875, 9.667], [9.0, 10.304, 5.498], [8.104, 9.017, 12.361], [5.268, 10.115, 8.6], [1.043, 3.939, 8.253], [8.203, 4.44, 5.714], [8.627, 9.736, 9.948], [7.291, 0.858, 15.994], [10.039, 3.179, 11.667], [0.627, 9.092, 9.903], [4.459, 1.349, 6.718], [0.958, 2.683, 14.501], [0.972, 0.906, 5.441], [6.725, 6.958, 10.257], [0.024, 10.211, 6.019], [1.984, 4.649, 11.847], [4.045, 9.175, 6.488], [6.559, 9.896, 16.029], [6.815, 3.069, 7.497], [0.403, 8.743, 5.498], [2.076, 5.134, 7.858], [9.358, 0.05, 8.709], [3.682, 5.298, 8.08], [0.218, 3.483, 5.305], [10.279, 6.094, 5.615], [7.656, 1.917, 5.378], [6.667, 5.485, 10.86], [3.356, 6.849, 11.939], [0.004, 7.425, 15.453], [1.791, 1.95, 11.881], [0.621, 7.326, 6.238], [3.678, 5.418, 9.73], [5.026, 10.023, 15.526], [4.806, 0.62, 9.825], [5.294, 10.359, 11.148], [2.228, 7.192, 6.028], [6.998, 7.729, 14.019], [4.264, 2.882, 6.189], [7.805, 0.562, 6.243], [8.265, 0.832, 7.788], [9.136, 2.182, 10.738], [5.615, 2.018, 9.626], [2.967, 0.129, 13.838], [6.435, 10.212, 6.239], [4.238, 3.925, 7.446], [2.605, 5.882, 10.886], [4.31, 6.599, 7.326], [1.337, 6.588, 10.159], [3.308, 7.849, 7.036], [1.155, 3.342, 11.363], [1.133, 7.818, 9.103], [10.1, 1.242, 9.71], [7.058, 3.302, 5.926], [9.018, 10.077, 11.62], [5.6, 5.229, 12.115], [5.545, 3.432, 5.309], [0.199, 7.421, 7.823], [8.422, 1.127, 11.743], [9.572, 7.322, 19.928], [5.978, 6.638, 14.812], [4.134, 3.885, 22.17], [0.252, 3.888, 23.644], [5.834, 9.028, 19.51], [3.058, 7.532, 18.466], [5.549, 5.64, 21.687], [3.019, 5.635, 21.882], [2.693, 0.384, 23.692], [5.088, 4.208, 16.891], [6.797, 2.134, 23.27], [9.107, 5.514, 19.075], [8.271, 5.636, 21.882], [6.798, 9.134, 23.27], [4.585, 1.901, 17.884], [8.356, 6.762, 13.952], [4.822, 3.823, 19.884], [7.943, 7.384, 23.694], [5.502, 3.888, 23.642], [5.546, 2.138, 21.684], [6.098, 2.532, 16.311], [1.548, 9.133, 23.272], [2.141, 2.505, 18.918], [9.576, 3.773, 20.032], [1.548, 5.634, 23.272], [4.135, 7.385, 22.171], [7.074, 3.918, 15.226], [10.299, 5.018, 17.682], [1.548, 2.134, 23.27], [0.252, 0.388, 23.643], [5.857, 7.919, 12.88], [9.385, 3.885, 22.17], [9.384, 7.387, 22.17], [0.251, 7.39, 23.646], [0.297, 2.139, 21.686], [6.802, 9.527, 17.593], [9.493, 0.463, 19.943], [5.556, 5.875, 19.565], [6.386, 5.756, 16.591], [3.02, 9.134, 21.882], [4.368, 7.52, 20.096], [5.743, 1.968, 19.623], [7.943, 0.384, 23.693], [5.217, 6.86, 17.697], [8.298, 0.556, 18.194], [1.771, 7.723, 19.871], [2.693, 7.382, 23.694], [3.02, 2.137, 21.881], [6.953, 0.29, 19.741], [8.27, 9.136, 21.882], [3.052, 0.452, 18.368], [2.694, 3.884, 23.695], [4.141, 9.259, 18.256], [9.384, 0.386, 22.169], [8.03, 4.948, 11.593], [3.414, 3.786, 18.056], [7.175, 5.107, 18.533], [4.133, 0.386, 22.169], [5.501, 0.389, 23.643], [0.299, 5.64, 21.687], [8.27, 2.136, 21.88], [5.501, 7.388, 23.645], [0.301, 8.938, 19.532], [0.298, 9.138, 21.686], [0.075, 10.327, 15.237], [1.416, 0.198, 19.465], [6.798, 5.634, 23.272], [5.548, 9.138, 21.687], [6.862, 7.41, 19.815], [9.901, 1.946, 17.714], [7.944, 3.884, 23.694], [0.294, 2.069, 19.557], [2.866, 3.474, 14.595], [8.128, 2.861, 9.74], [8.282, 6.475, 16.569], [6.465, 8.764, 11.023], [7.119, 2.306, 18.116], [3.774, 5.185, 14.199], [0.148, 3.479, 16.341], [7.355, 8.907, 15.046], [1.546, 0.296, 10.492], [0.071, 10.247, 12.104], [1.015, 0.772, 13.686], [1.591, 8.712, 17.524], [2.214, 3.94, 16.504], [4.474, 2.031, 15.023], [4.353, 0.521, 20.051], [9.562, 9.418, 17.771], [3.298, 5.572, 18.769], [8.079, 4.543, 13.52], [4.635, 6.315, 13.159], [0.19, 9.022, 16.355], [9.706, 4.862, 14.871]]}, "structure_after_r2SCAN": {"cell_angstrom": [10.5, 10.5, 29.0], "elements": "O Si Si O O Si Si O O Si O O Si O O O O O Si O O O O O O O O O Si O O Si O O O Si Si O O O Si O O O Si O O Si O O Si Si Si O Si O O O O Si O O Si Si Si O Si Si O O O O O O Hf O Hf Hf O O O O Hf Hf O Hf O O O O O O Hf Hf O O Hf Hf O O Hf O O Hf Hf O O O O Hf Hf O O Hf O O Hf O O O O O Hf O O Hf O Hf O Hf O O O O Hf O O O Hf O O O O Hf In O O In O O In O In O In O O O O O O In Ti Ti O", "tags": "011101000001011010001111010101010000000011110111101000111001010111011001112211222121221112221211221122122221111211211122121212111222221211221121111111111111111111111", "positions_angstrom": [[0.079, 10.281, 7.657], [9.004, 6.669, 15.42], [3.469, 0.78, 15.228], [1.2, 3.53, 9.761], [1.404, 2.57, 7.453], [6.633, 3.134, 9.094], [5.028, 10.358, 7.021], [2.867, 2.865, 5.343], [10.083, 4.404, 7.677], [9.795, 4.608, 6.065], [2.537, 8.238, 8.425], [6.2, 4.577, 9.654], [1.362, 2.436, 5.832], [2.436, 0.949, 16.461], [3.206, 0.867, 9.695], [9.0, 10.304, 5.498], [8.032, 9.124, 12.375], [5.268, 10.115, 8.6], [1.043, 3.939, 8.253], [8.203, 4.44, 5.714], [8.622, 9.745, 9.948], [6.968, 1.205, 16.023], [10.012, 3.247, 11.6], [0.633, 9.126, 9.904], [4.459, 1.349, 6.718], [0.697, 2.937, 14.53], [0.972, 0.906, 5.441], [6.653, 6.996, 10.264], [0.024, 10.211, 6.019], [1.954, 4.712, 11.842], [4.045, 9.175, 6.488], [6.27, 10.229, 16.07], [6.815, 3.069, 7.497], [0.403, 8.743, 5.498], [2.076, 5.134, 7.858], [9.358, 0.05, 8.709], [3.682, 5.298, 8.08], [0.218, 3.483, 5.305], [10.279, 6.094, 5.615], [7.656, 1.917, 5.378], [6.624, 5.535, 10.896], [3.316, 6.95, 11.858], [-0.323, 7.734, 15.506], [1.731, 2.028, 11.928], [0.621, 7.326, 6.238], [3.661, 5.435, 9.731], [4.728, 10.316, 15.608], [4.782, 0.644, 9.813], [5.291, 10.426, 11.145], [2.228, 7.192, 6.028], [6.718, 8.012, 14.1], [4.264, 2.882, 6.189], [7.805, 0.562, 6.243], [8.265, 0.832, 7.788], [9.115, 2.232, 10.702], [5.573, 2.044, 9.578], [2.701, 0.308, 13.926], [6.435, 10.212, 6.239], [4.238, 3.925, 7.446], [2.572, 5.923, 10.86], [4.31, 6.599, 7.326], [1.296, 6.601, 10.133], [3.308, 7.849, 7.036], [1.123, 3.404, 11.353], [1.121, 7.848, 9.099], [10.08, 1.268, 9.698], [7.058, 3.302, 5.926], [8.97, 10.142, 11.618], [5.599, 5.364, 12.224], [5.545, 3.432, 5.309], [0.199, 7.421, 7.823], [8.388, 1.191, 11.706], [9.238, 7.714, 19.955], [5.648, 7.005, 14.905], [3.775, 4.296, 22.216], [-0.107, 4.299, 23.691], [5.496, 9.407, 19.564], [2.733, 7.927, 18.476], [5.19, 6.051, 21.734], [2.66, 6.046, 21.928], [2.335, 0.795, 23.739], [4.744, 4.568, 16.926], [6.438, 2.545, 23.317], [8.774, 5.902, 19.102], [7.912, 6.046, 21.929], [6.439, 9.545, 23.317], [4.242, 2.296, 17.937], [8.036, 7.0, 14.049], [4.461, 4.214, 19.928], [7.584, 7.795, 23.741], [5.144, 4.299, 23.689], [5.188, 2.549, 21.731], [5.752, 2.866, 16.363], [1.19, 9.544, 23.318], [1.778, 2.91, 18.944], [9.214, 4.178, 20.077], [1.189, 6.045, 23.319], [3.776, 7.796, 22.218], [6.735, 4.262, 15.307], [9.982, 5.376, 17.73], [1.189, 2.545, 23.317], [-0.107, 0.799, 23.69], [5.699, 8.113, 12.851], [9.026, 4.296, 22.217], [9.025, 7.798, 22.217], [-0.107, 7.801, 23.693], [-0.062, 2.55, 21.733], [6.502, 9.873, 17.637], [9.127, 0.888, 19.994], [5.197, 6.264, 19.633], [6.05, 6.096, 16.678], [2.662, 9.545, 21.929], [4.022, 7.919, 20.136], [5.402, 2.361, 19.676], [7.585, 0.795, 23.74], [4.879, 7.236, 17.739], [7.96, 0.931, 18.252], [1.458, 8.143, 19.895], [2.334, 7.793, 23.741], [2.661, 2.548, 21.928], [6.592, 0.676, 19.784], [7.911, 9.547, 21.929], [2.712, 0.864, 18.436], [2.335, 4.295, 23.742], [3.798, 9.666, 18.312], [9.025, 0.797, 22.216], [7.98, 5.004, 11.643], [3.075, 4.183, 18.1], [6.818, 5.483, 18.613], [3.774, 0.797, 22.216], [5.143, 0.8, 23.69], [-0.06, 6.051, 21.734], [7.911, 2.547, 21.927], [5.142, 7.799, 23.692], [-0.033, 9.315, 19.577], [-0.06, 9.549, 21.733], [-0.273, 10.646, 15.249], [1.046, 0.597, 19.479], [6.44, 6.045, 23.318], [5.19, 9.549, 21.734], [6.518, 7.798, 19.875], [9.557, 2.32, 17.758], [7.585, 4.295, 23.741], [-0.064, 2.474, 19.607], [2.574, 3.768, 14.629], [8.104, 2.917, 9.715], [7.969, 6.804, 16.646], [6.449, 8.823, 10.998], [6.776, 2.676, 18.156], [3.615, 5.4, 14.195], [-0.142, 3.803, 16.391], [7.067, 9.251, 15.06], [1.522, 0.326, 10.587], [0.016, 10.319, 12.129], [0.781, 1.008, 13.729], [1.252, 9.039, 17.508], [1.906, 4.314, 16.51], [4.162, 2.316, 15.058], [3.99, 0.944, 20.106], [9.239, 9.801, 17.822], [2.967, 5.967, 18.808], [7.762, 4.807, 13.603], [4.517, 6.49, 13.166], [-0.17, 9.351, 16.392], [9.405, 5.141, 14.961]]}, "run_times": ["melt and quench of 2 cells with the learned potential PET-MAD, 64 runs (165 atoms): 2,012 to 5,506 s each on 4 vCPUs (AMD EPYC, Intel Xeon).", "r²SCAN relaxation, 127 runs (165 atoms): 102 to 1,129 s each on 16 vCPUs (AMD EPYC, Intel Xeon).", "HSE06 single point, 4 runs (165 atoms): 474 to 1,427 s each on 16 vCPUs (AMD EPYC, Intel Xeon)."]}